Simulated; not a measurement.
{"formula": "C6H8CuN10O2", "space_group": "P2_1/c", "property": "Bader charges", "method": {"name": "r²SCAN+rVV10, with Bader's analysis of the density", "program": "our DFT code", "known_error": "In our tests on over 100 crystals, our DFT code's and VASP's mean charges of an element differed by 0.01 e in the median, and by about 0.3 e at most, in perchlorates, where our DFT code's match a calculation with all the electrons."}, "notes": ["Sites are numbered by element in the order of the structure's list, and are given only where an element's atoms differ by 0.05 e or more.", "A Bader charge is not an oxidation state: in a salt it's usually smaller, and in an alloy it also counts how the atoms share the space.", "Our own script averages the atoms' charges, and gives any maximum of the density on a bond between two like atoms of a non-metal or metalloid to those atoms.", "The remaining notes are on the crystal's structure and ground state.", "r²SCAN binds monovalent Cu in oxides too weakly against divalent Cu and the metal, by about 0.1 eV for each Cu atom in our test against measurement. So it makes Cu₂O unstable against CuO and Cu, though the real one is stable.", "Without a U, the gap in r²SCAN+rVV10 of a compound with moments on an open d shell can be several times too narrow.", "r²SCAN+rVV10 can choose the wrong magnetic order, or give one to a crystal that really has none."], "caution": "The crystal's structure or ground state is in some doubt; see the notes after the results.", "values": {"mean_charges_e": {"Cu": 1.24, "C": 1.01, "O": -1.21, "N": -0.64, "H": 0.19}, "charges_of_unlike_sites_e": {"C1": 1.56, "C2": -0.03, "C3": 1.49, "N1": -0.15, "N2": -0.16, "N3": -0.79, "N4": -0.7, "N5": -1.38, "H1": 0.05, "H2": 0.06, "H3": 0.1, "H4": 0.53}, "mean_basin_volumes_Å3": {"Cu": 9.7, "C": 6.7, "O": 15.3, "N": 12.6, "H": 4.9}}, "structure": {"cell": {"a": 6.991, "b": 8.934, "c": 9.418, "beta": 123.29}, "sites": [["Cu", "2a", 0, 0, 0], ["C", "4e", 0.2942, 0.1948, 0.9506], ["C", "4e", 0.2837, 0.5186, 0.1333], ["C", "4e", 0.4958, 0.0396, 0.2008], ["O", "4e", 0.3317, 0.5462, 0.657], ["N", "4e", 0.0523, 0.7197, 0.7571], ["N", "4e", 0.0767, 0.1911, 0.2205], ["N", "4e", 0.0822, 0.1455, 0.8897], ["N", "4e", 0.2968, 0.204, 0.3485], ["N", "4e", 0.4871, 0.1529, 0.1028], ["H", "4e", 0.1605, 0.6054, 0.1094], ["H", "4e", 0.2141, 0.0912, 0.6312], ["H", "4e", 0.3187, 0.5212, 0.0339], ["H", "4e", 0.3675, 0.7159, 0.3546]], "relaxed_in": "r²SCAN+rVV10", "starting_structure": "a measured one from the Crystallography Open Database"}, "ground_state": {"method": "r²SCAN+rVV10", "program": "our DFT code", "energy_above_hull_meV_per_atom": 230, "magnetic_order": "ferromagnetic", "kind_of_order_is_decided_in_this_method": false}, "notes_on_the_results": {"notes": ["The remaining notes are on the crystal's structure and ground state.", "The magnetic order is undecided, since the lowest states are too close to rank with confidence."]}, "run_times": {"this_property": ["Our DFT code, r²SCAN+rVV10 single point with Bader charges (54 atoms, 96 k-points, spin-polarised): 1.9 min on 16 vCPUs (Intel Xeon)."]}}